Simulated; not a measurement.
{"formula": "Sc2CrH6", "space_group": "Fm-3m", "property": "magnetic ground state among collinear orders", "method": {"name": "r²SCAN", "program": "dft", "known_error": "On insulators without a U in our tests, it told rightly whether a magnet has a net moment or is an antiferromagnet in 124 of 135, missed measured ordered moments by 0.4 μB on average, and gave an order to 9 of 22 that really have none. Its competing phases and elements may have used any of our builds. Put on one zero, their energies agreed within 0.13 meV per atom in nine of ten, but about one magnetic run in fifty ended in another state."}, "notes": ["r²SCAN puts the magnetic metals Cr, Fe and Co too low in energy beside many of their compounds, so this crystal's energy above the hull may be too high."], "values": {"magnetic_order": "none", "kind_of_order_is_decided_in_this_method": true, "net_moment_μB_per_formula_unit": 0.0}, "structure": {"cell": {"a": 6.539}, "sites": [["Sc", "8c", 0.25, 0.25, 0.25], ["Cr", "4a", 0, 0, 0], ["H", "24e", 0.2563, 0, 0]], "relaxed_in": "r²SCAN", "starting_structure": "a calculated one from the Alexandria database"}, "ground_state": {"method": "r²SCAN", "program": "dft", "energy_above_hull_meV_per_atom": 13}, "notes_on_the_results": {"notes": ["No moments survive from a start with parallel spins.", "At its size, the gap in r²SCAN is typically 20 to 40% too narrow, by our tests, and can be under half the real one."]}}